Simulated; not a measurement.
{"formula": "Mn2Sn3O8", "space_group": "C2/m", "property": "magnetic ground state among collinear orders", "method": {"name": "r²SCAN+U (U = 1.7 eV on Mn)", "program": "dft", "known_error": "On oxides and halides with a U in our tests, it told rightly whether a magnet has a net moment or is an antiferromagnet in 158 of 184, missed measured ordered moments by 0.3 μB on average, and gave an order to 10 of 11 that really have none. Its competing phases and elements may have used one too. Put on one zero, their energies agreed within 0.13 meV per atom in nine of ten, but about one magnetic run in fifty ended in another state."}, "notes": ["The moments are spins alone, and a site's is that within a sphere whose radius is about 0.4 of its atom's shortest bond.", "A label such as O3 counts that element's sites, in the structure's order.", "The values with spin–orbit coupling rest on a further run, with no atom moved and the spins started along c. All the others leave it out.", "In our tests on oxides of divalent Mn or Ni, the gap in r²SCAN with a U was mostly too narrow, by up to 1.8 eV."], "caution": "Some of these results are doubtful; see the notes after them.", "values": {"magnetic_order": "antiferromagnetic", "kind_of_order_is_decided_in_this_method": true, "net_moment_μB_per_formula_unit": 0.0, "site_moments_μB": {"Mn": [4.14, -4.14], "O3": [0.04, -0.04]}, "with_spin_orbit": {"sizes_of_spin_moments_μB": {"Mn": 4.14}}, "without_it_on_the_same_k_points": {"sizes_of_spin_moments_μB": {"Mn": 4.14}}, "list_of_orders": [{"order": "the ground state's order (spins opposed in none of the Mn–Mn pairs at 3.45 Å, none at 4.14 Å and all at 5.31 Å)", "energy_meV_per_magnetic_atom": -1.4}, {"order": "spins opposed in none of the Mn–Mn pairs at 3.45 Å, all at 4.14 Å and none at 5.31 Å", "energy_meV_per_magnetic_atom": -1.4}, {"order": "spins opposed in none of the Mn–Mn pairs at 3.45 Å, all at 4.14 Å and all at 5.31 Å", "energy_meV_per_magnetic_atom": -1.0}, {"order": "spins opposed in half of the Mn–Mn pairs at 3.45 Å, all at 4.14 Å and half at 5.31 Å", "energy_meV_per_magnetic_atom": -0.7}, {"order": "parallel spins", "energy_meV_per_magnetic_atom": 0}, {"order": "spins opposed in all of the Mn–Mn pairs at 3.45 Å, all at 4.14 Å and all at 5.31 Å", "energy_meV_per_magnetic_atom": 0.7}]}, "structure": {"cell": {"a": 10.344, "b": 6.214, "c": 5.384, "beta": 102.25}, "sites": [["Mn", "4i", 0.2951, 0, 0.9089], ["Sn", "2a", 0, 0, 0], ["Sn", "4h", 0, 0.257, 0.5], ["O", "4i", 0.1016, 0, 0.3716], ["O", "4i", 0.3953, 0, 0.6162], ["O", "8j", 0.1187, 0.2252, 0.8676]], "relaxed_in": "r²SCAN+U (U = 1.7 eV on Mn)", "starting_structure": "a calculated one from the Alexandria database"}, "ground_state": {"method": "r²SCAN+U", "program": "dft", "energy_above_hull_meV_per_atom": 57}, "notes_on_the_results": {"notes": ["By their coarse meshes of k-points, the list's energies can be several meV off.", "Spins are parallel out to 4.14 Å, and opposed in all of the Mn–Mn pairs at 5.31 Å and in all at 5.38 Å. The spins form (001) layers 1.0 to 4.3 Å apart, two up and two down.", "This is the lowest state found from 12 collinear starts. The list's distances and energies, per Mn, are from rougher runs with fewer k-points, on the structure relaxed from parallel spins. With the full k-points, and relaxed only where that promised a gain, this state lies 1.4 meV per Mn below parallel spins. Relaxing this order promised next to no gain, so its structure is the one to which the parallel start relaxed. The list leaves out further states, from −0.3 up."]}}